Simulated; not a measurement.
{"formula": "MnTaTe4", "space_group": "C2/m", "property": "one free layer's structure and bands, and the energy to peel it off the crystal", "method": {"name": "r²SCAN+rVV10", "program": "dft", "known_error": "Layers with moments or a Hubbard U are all but untested against measurement, and in our tests of r²SCAN+rVV10 on others its exfoliation energies lay within the wide scatter of measurements for three crystals and 35% under the one measurement for a fourth, and of gapless layers only graphene has been compared, whose work function it put 0.3 eV too low."}, "notes": ["The layer's values leave out spin–orbit coupling.", "The free layer keeps the order of spins that it has within the crystal, and no other was tried.", "r²SCAN can give a metal moments that the real one lacks, so the layer's may be false, and so may the bands that it has with them.", "The shortest contact between the crystal's layers is Te–Te.", "The layer was relaxed with about 14 Å of vacuum between its images, keeping its symmetry, and wasn't tested for distortions or unstable vibrations. Its cell is converged to about 0.3% by its stress, with any steps made between relaxations in fixed cells.", "The space group and the ground state are the bulk crystal's, as are the sizes of the errors in the later notes, though their warnings about the method hold for the layer too.", "The remaining notes are on the crystal's structure and ground state.", "r²SCAN+rVV10 can give a metal moments that are too large, or that the real one lacks, and can choose the wrong order."], "structure": {"free_layer": {"layer_group_in_its_standard_setting": "p2/m11", "cell": {"a": 3.767, "b": 6.693, "gamma": 90.0}, "columns": ["element", "x", "y", "height_Å", "moment_within_its_sphere_μB"], "atoms": [["Mn", 0.0, 0.0, 0.0, 3.89], ["Ta", 0.5, 0.5, 0.0, 0.28], ["Te", 0.0, 0.3307, -1.71, -0.07], ["Te", 0.5, 0.8328, -1.656, -0.1], ["Te", 0.5, 0.1672, 1.656, -0.1], ["Te", 0.0, 0.6693, 1.71, -0.07]], "relaxed_in": "r²SCAN+rVV10"}, "bulk_crystal": {"cell": {"a": 14.588, "b": 3.801, "c": 6.765, "beta": 117.16}, "sites": [["Mn", "2a", 0, 0, 0], ["Ta", "2d", 0, 0.5, 0.5], ["Te", "4i", 0.1292, 0, 0.7969], ["Te", "4i", 0.3735, 0, 0.7071]], "relaxed_in": "r²SCAN+rVV10", "starting_structure": "a calculated one from the Alexandria database"}}, "values": {"exfoliation_energy_meV_per_Å2": 22.0, "exfoliation_energy_meV_per_atom": 94, "layer_band_gap_eV": 0.0, "layer_states_at_fermi_level_per_eV_per_atom": 0.38, "layer_work_function_eV": 4.86, "layer_magnetic_order": "ferromagnetic", "layer_net_moment_μB_per_formula_unit": 3.97, "layer_thickness_between_outermost_nuclei_Å": 3.42, "layer_strain_when_freed_percent": {"least": -1.1, "greatest": -0.9}, "layer_spacing_in_the_crystal_Å": 6.49, "shortest_contact_between_layers_Å": 3.84}, "ground_state": {"method": "r²SCAN+rVV10", "program": "dft", "energy_above_hull_meV_per_atom": 40, "magnetic_order": "ferromagnetic"}, "run_times": {"this_property": ["r²SCAN+rVV10 single point, 12 runs (6 atoms, spin-polarised): from 11 s (120 k-points, cell with vacuum) to 2.6 min (1,200 k-points) on 16 vCPUs, summing to 12 min.", "r²SCAN+rVV10 relaxation in a fixed cell, 4 runs (6 atoms, 120 k-points, spin-polarised, cell with vacuum): from 14 s (5 steps) to 30 s (4 steps) on 16 vCPUs (AMD EPYC), summing to 81 s.", "r²SCAN+rVV10 single point with band energies (6 atoms, 135 k-points, bands at 162 k-points, spin-polarised, cell with vacuum): 25 s on 16 vCPUs (AMD EPYC).", "Together these used 3.6 vCPU-hours."]}}